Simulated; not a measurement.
{"formula": "ZrNi2Si2", "space_group": "I4/mmm", "property": "relaxed structure and formation energy", "method": {"name": "r²SCAN", "program": "dft", "known_error": "On alloys and other crystals with few anions or none in our tests, it missed measured formation enthalpies by 0.05 eV per atom and volumes by 1.5% on average."}, "notes": ["A learned potential took the relaxation's first steps, and DFT finished it. No distortion of lower symmetry was looked for, except any that an order of spins or orbitals brings, so the crystal may be unstable against one.", "The hull is built from a list of measured and predicted phases of these elements, in the same method. Most of those were relaxed by a learned potential and then loosely by DFT, which in a few left the potential's cell as it was.", "In our tests the cohesive energies of 22 transition metals missed by 0.4 eV per atom on average, and a compound carries its elements' errors in proportion.", "The states at the Fermi level are averaged over about 0.1 eV.", "The formation energy is relative to ω-Zr (lower in r²SCAN than its usual form), ferromagnetic fcc Ni and diamond Si.", "Our list of phases has no other structure of this formula, so none was compared."], "values": {"formation_energy_eV_per_atom": -0.844, "energy_above_hull_meV_per_atom": 0, "cohesive_energy_eV_per_atom": 5.71, "band_gap_eV": 0.0, "states_at_fermi_level_per_eV_per_atom": 0.51, "unenhanced_sommerfeld_coefficient_mJ_per_K2_per_mol_of_atoms": 1.2, "density_g_per_cm3": 6.48, "volume_Å3_per_atom": 13.56, "magnetic_order": "none", "dimensions_of_bonding": 3, "is_polar": false, "nearest_neighbours_Å": {"Ni–Si": 2.25, "Zr–Si": 2.9}, "neighbours": {"Zr": "8 Si at 2.90 Å, 8 Ni at 3.05 Å and 4 Zr at 3.75 Å [2 more Si at 3.65 Å]", "Ni": "4 Si at 2.25 Å, 4 Ni at 2.65 Å and 4 Zr at 3.05 Å [distorted cuboctahedron]", "Si": "4 Ni at 2.25 Å, 1 Si at 2.33 Å and 4 Zr at 2.90 Å"}, "lowest_mixture_of_other_formulas": [{"formula": "Zr3Ni4Si4", "space_group": "Immm", "share_of_atoms": 0.489, "formation_energy_eV_per_atom": -0.913, "structure_is_from": "Alexandria"}, {"formula": "ZrNi2Si3", "space_group": "I4/mmm", "share_of_atoms": 0.267, "formation_energy_eV_per_atom": -0.715, "structure_is_from": "Alexandria"}, {"formula": "ZrNi6Si4", "space_group": "P-6m2", "share_of_atoms": 0.244, "formation_energy_eV_per_atom": -0.671, "structure_is_by_analogy": true}], "energy_above_that_mixture_meV_per_atom": -43}, "measured": ["Measured at an unlisted temperature: a = 3.750 Å and c = 9.680 Å (Izvestiya Akademii Nauk SSSR, Neorganicheskie Materialy 3, 1404, 1967; COD 1530965). The relaxed volume is 0.3% smaller. In the measured cell, the relaxed fractional coordinates put every atom within 0.01 Å of its measured place.", "Measured: volume 13.61 Å³/atom (diffraction)."], "structure": {"cell": {"a": 3.752, "c": 9.637}, "sites": [["Zr", "2a", 0, 0, 0], ["Ni", "4d", 0, 0.5, 0.25], ["Si", "4e", 0, 0, 0.3792]], "relaxed_in": "r²SCAN", "before_relaxation": {"source": "a measured one from the Crystallography Open Database", "space_group": "I4/mmm", "cell": {"a": 3.75, "c": 9.68}, "sites": [["Zr", "2a", 0, 0, 0], ["Ni", "4d", 0, 0.5, 0.25], ["Si", "4e", 0, 0, 0.38]]}}, "notes_on_the_results": {"notes": ["The relaxed crystal is itself among the listed phases, one from the Materials Project, and the Materials Project or the COD lists a sample in its space group.", "No lower state came from starting with parallel or opposed spins."]}, "run_times": {"relaxation_and_ground_state": ["r²SCAN single point, 11 runs: from 3 s (5 atoms, 512 k-points, light settings) to 38 s (10 atoms, 256 k-points, spin-polarised, light settings) on 4 vCPUs, summing to 4.2 min.", "r²SCAN relaxation (5 atoms, 576 k-points, 5 steps): 38 s on 4 vCPUs (Intel Xeon Platinum 8488C).", "r²SCAN single point with band energies (5 atoms, 800 k-points, bands at 284 k-points): 8 s on 4 vCPUs (Intel Xeon 6975P-C).", "Together these used 20 vCPU-minutes."]}}